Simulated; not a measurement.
{"property": "binding of a point defect to a dislocation", "host": "BN", "host_structure": "zinc-blende", "dislocation": "perfect screw dislocation", "burgers_vector": "1/2⟨110⟩, 2.55 Å long", "line": "⟨110⟩", "form": "another bonding, which relaxed from the start 'shuffle set, in the middle of a six-membered ring' (rings as seen along the line)", "defect": "Li in place of B", "series": ["Substitutes for B, and its vacancy, at the perfect screw dislocation (glide set) in c-BN, by defect", "Li in place of B at the dislocations of c-BN, by dislocation"], "definition": "The defect's energy in the perfect crystal less that at its best place found at the core, each over the same cell without it, so that a positive value means attraction. The defect is defined by the atoms added and removed, and may take any shape. The main value has the Fermi level at the middle of each method's own gap, and on each side the charge that HSE06 makes stable there, among those found. The cores' own bands keep their filling.", "cell": "A periodic cell of 576 atoms, 10.2 Å long along the line, has two straight dislocations of opposite sign. Each lies 13 Å from the nearest other, and the cell was strained to cancel its mean stress, except along the line. They were begun undissociated, and the cell is too small for widely split partials. One dislocation takes the defect.", "method": "Plane-wave PAW DFT in our DFT code, at 0 K, with no vibrations or spin–orbit coupling. Every run has a cutoff of 330 eV (the middle of its fade, and below the program's default for many elements) and Gaussian smearing of 0.01 eV. r²SCAN relaxed the structures, at its own lattice. The values in HSE06 and a dielectric-dependent r²SCAN hybrid (22.4% exact exchange, which is 1/ε∞ in r²SCAN) are single points on those. Each supercell's energy follows our DFT code's search for lower electronic states, magnetic ones included. The reference is a perfect supercell of 576 atoms with the same length along the line. Forces are under 0.02 eV/Å, at the k-point (¼, ¼, ¼). Charged cells have Kumagai and Oba's correction, with r²SCAN's static permittivity (a mean of 6.9), and the two cells are aligned by the potential at the atoms farthest from the cores. A charge counts only where our own test finds its carriers bound to the defect, and not spread through the cell or along a core. A carrier that only a hybrid's own relaxation would trap is missed.", "search": "At the core the learned potential PET-MAD made 53 relaxations, from unlike sites and from random leaps. At each charge of the main search another learned potential relaxed 28 starts. DFT relaxed 11 structures: the lowest of those and some sites picked for their strain or bonding, and at other charges its own lowest and some with a bond opened. The perfect crystal was searched likewise, with 7 in DFT.", "known_errors": "This kind of calculation missed its small check against measurements. In Si, r²SCAN binds neutral O 44% and neutral B 90% more strongly than measured, and neutral Au 53% more weakly, though measurements average over sites. A weaker check of sites, mostly against images of nitride alloys, passed with 9 of 10: in eight cases in GaN, AlN and diamond (four from one experiment) r²SCAN puts the solute on the observed side of the core, as its size alone would, and in GaN it picks the dislocation that gathers more Al, but not the one that gathers more Mg. Binding energies in other hosts, and the charge levels, are unchecked. In 15 repeats, a cell with 1.8 times the atoms changed r²SCAN's binding by 0.025 eV (3%) on average, and by up to 0.08 eV (20%) for a charged dopant in GaAs. In 5, a longer line changed it by 0.016 eV (1%) on average. In 29 random cases, two searches from different seeds, one twice as wide and neither with exchanges of atoms, gave main values within 0.05 eV in 25. For a vacancy and an interstitial in SiC they differed by 0.6 and 0.7 eV (19 and 66%). In 6 cases the energy at some charge differed by over 0.1 eV, so the other charges and the levels are less sure. On 67 bindings in 14 semiconductors, r²SCAN in VASP differed by 0.024 eV (2%) on average, and at most by 0.18 eV (43%), for Cu in InP. That leaves out five in which VASP ended in another spin state, and those in which it gave no value. In 58 tests of r²SCAN, PBEsol and RPBE on small cells, these settings gave forces within 0.5% of those at 600 eV with the default cores.", "charge": {"at_the_core": -2, "in_the_perfect_crystal": -2}, "binding_energy_eV": {"r²SCAN": 1.8, "HSE06": 1.82, "dielectric-dependent r²SCAN hybrid": 1.83}, "agreement": "All find attraction. They span 0.03 eV, or 2% of their mean size.", "by_charge": {"+2": {"r²SCAN at the core": "leaves holes in a band", "r²SCAN in the perfect crystal": "leaves holes in a band"}, "+1": {"r²SCAN at the core": "not calculated", "r²SCAN in the perfect crystal": "4 N at 1.77 Å, 3.0 μB"}, "0": {"r²SCAN at the core": "3 N + 1 B at 1.71–2.06 Å, 0.0 μB", "r²SCAN in the perfect crystal": "4 N at 1.74–1.79 Å, 2.0 μB", "binding_eV": {"r²SCAN": 3.41, "HSE06": 4.26}}, "−1": {"r²SCAN at the core": "4 N at 1.74–1.84 Å, 1.0 μB", "r²SCAN in the perfect crystal": "4 N at 1.73–1.80 Å, 1.0 μB", "binding_eV": {"r²SCAN": 2.76, "HSE06": 2.88}}, "−2": {"r²SCAN at the core": "4 N at 1.75–1.82 Å, 0.0 μB", "r²SCAN in the perfect crystal": "4 N at 1.74 Å, 0.0 μB", "binding_eV": {"r²SCAN": 1.8, "HSE06": 1.82}}}, "charge_levels": {"about": "Transitions between the charges that count, in eV above the perfect crystal's valence edge, so with no shallow, hydrogen-like ones. HSE06 has only the charges that r²SCAN makes stable, or nearly so, in or near its gap, at the core or in the crystal. The core's are given only within the window in which the clean core stays neutral, as judged by the clean array's bands and by opening or forming a bond to trap two carriers, with like trials of one.", "r²SCAN": {"crystal's_gap": 5.0, "in_the_perfect_crystal": {"+1/0": 0.06, "0/−1": 0.65, "−1/−2": 1.4}, "window": [1.66, 3.68], "at_the_core": {"−1/−2": 2.36}, "binding_eV_with_the_Fermi_level_at_the_window's_ends": [2.5, 1.8]}, "HSE06": {"crystal's_gap": 5.79, "in_the_perfect_crystal": {"+1/0": 0.43, "0/−1": 0.9, "−1/−2": 1.71}, "window": [1.71, 4.51], "at_the_core": {"0/−1": 2.28, "−1/−2": 2.77}, "binding_eV_with_the_Fermi_level_at_the_window's_ends": [3.46, 1.82]}}, "structures_in_r²SCAN": {"about": "Of the main states. Atoms are given in Å from the guest, with z along the line, and at the core y normal to {111}. The crystal's nearest neighbours are 1.56 Å apart. A Löwdin charge depends on its basis, and suits only a comparison of the two places.", "clean_core": {"period_ang": 2.55, "in_5.11_ang_of_line": {"rings_of_3_4_5_or_7_atoms": {}, "atoms_without_their_four_usual_neighbours": {"B bonded to 3 N": 2, "N bonded to 3 B": 2}}, "shortest_and_longest_bonds_ang": {"B–N": [1.35, 1.72]}, "least_and_greatest_bond_angle_deg": [99, 122]}, "at_the_core": {"ang_from_the_core's_middle": 2.6, "clean_site's_Voronoi_volume_percent_over_the_crystal's": -1.1, "clean_site's_neighbours": {"N": 4}, "electron's_potential_energy_at_the_clean_site_over_the_far_atoms'_eV": -0.51, "nearest_atoms": "4 N at 1.75–1.82 Å", "ang_off_its_site": 0.14, "host_atoms_that_moved_over_0.3_bonds": 0, "Lowdin_charge_e": 0.82, "moment_added_to_the_cell_muB": 0.0, "charge_correction_eV": 0.65, "atoms": ["Li 0.00 0.00 0.00", "N -1.64 -0.62 -0.02", "N 0.79 -0.55 -1.47", "N -0.10 1.72 -0.37", "N 0.85 -0.64 1.48", "B 2.04 0.01 1.00", "B -0.82 2.06 0.91", "B 0.78 -2.05 -1.07", "B -0.07 -0.04 2.45", "B 1.33 2.09 -0.50", "B -2.27 -0.07 1.17", "B -1.46 -2.10 0.13", "B -2.24 -0.07 -1.31", "B 2.06 0.04 -1.63", "B -0.06 -0.01 -2.63", "N 2.11 1.52 0.71", "N -0.09 1.53 2.22", "B -0.83 2.10 -1.58", "B 0.84 -2.14 1.59"]}, "in_the_perfect_crystal": {"nearest_atoms": "4 N at 1.74 Å", "ang_off_its_site": 0.0, "host_atoms_that_moved_over_0.3_bonds": 0, "Lowdin_charge_e": 0.81, "moment_added_to_the_cell_muB": 0.0, "charge_correction_eV": 0.67, "atoms": ["Li 0.00 0.00 0.00", "N 0.83 -0.58 -1.41", "N 0.83 -0.58 1.41", "N 0.00 1.74 0.00", "N -1.64 -0.58 0.00", "B -2.21 -0.02 -1.25", "B 0.04 -0.02 -2.54", "B -2.21 -0.02 1.25", "B -0.72 2.09 -1.25", "B 0.04 -0.02 2.54", "B -0.72 2.09 1.25", "B 1.44 2.09 0.00", "B -1.49 -2.06 0.00", "B 2.19 -0.02 -1.29", "B 0.75 -2.06 -1.29", "B 2.19 -0.02 1.29", "B 0.75 -2.06 1.29"]}}, "run_times": ["r²SCAN relaxation of the host alone in the dipole's cell, with a search for lower electronic states, in our DFT code (576 atoms): 15 s on one H100.", "a search of a defect's sites and shapes, with the learned potential PET-MAD, 2 runs (576 atoms): 392 to 539 s each on 16 vCPUs (AMD EPYC 9755).", "r²SCAN relaxation of the defect in the dipole's cell, with a search for lower electronic states, in our DFT code, 11 runs (576 atoms): 15 to 103 s each on one H100.", "relaxations with a learned potential, and not DFT, 9 runs (576 atoms): 6 to 20 s each on one shared H100.", "r²SCAN relaxation of the host after the guest has left, in the dipole's cell, with a search for lower electronic states, in our DFT code, 2 runs (576 atoms): 22 to 23 s each on one H100.", "HSE06 single point of the defect in the dipole's cell, with a search for lower electronic states, in our DFT code, 3 runs (576 atoms): 25 to 27 s each on one H100.", "HSE06 single point of the host alone in the dipole's cell, with a search for lower electronic states, in our DFT code (576 atoms): 22 s on one H100.", "r²SCAN relaxation of carriers that the clean core traps, in the dipole's cell, with a search for lower electronic states, in our DFT code, 8 runs (576 atoms): 23 to 86 s each on one H100.", "HSE06 single point of carriers that the clean core traps, in the dipole's cell, with a search for lower electronic states, in our DFT code (576 atoms): 24 s on one H100.", "dielectric-dependent r²SCAN hybrid single point of the defect in the dipole's cell, with a search for lower electronic states, in our DFT code (576 atoms): 30 s on one H100.", "dielectric-dependent r²SCAN hybrid single point of the host alone in the dipole's cell, with a search for lower electronic states, in our DFT code (576 atoms): 36 s on one H100.", "r²SCAN relaxation of the host alone in the perfect supercell, with a search for lower electronic states, in our DFT code (576 atoms): 13 s on one H100.", "r²SCAN relaxation of the defect in the perfect supercell, with a search for lower electronic states, in our DFT code, 7 runs (576 atoms): 16 to 110 s each on one H100.", "HSE06 single point of the defect in the perfect supercell, with a search for lower electronic states, in our DFT code, 4 runs (576 atoms): 24 to 115 s each on one H100.", "HSE06 single point of the host alone in the perfect supercell, with a search for lower electronic states, in our DFT code (576 atoms): 31 s on one H100.", "dielectric-dependent r²SCAN hybrid single point of the defect in the perfect supercell, with a search for lower electronic states, in our DFT code (576 atoms): 30 s on one H100.", "dielectric-dependent r²SCAN hybrid single point of the host alone in the perfect supercell, with a search for lower electronic states, in our DFT code (576 atoms): 41 s on one H100."]}